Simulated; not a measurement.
{"formula": "C2H18CdN2O12S2", "space_group": "P-1", "property": "orbital make-up of the electronic states", "method": {"name": "r²SCAN+rVV10, with Löwdin's projections of the states", "program": "our DFT code", "known_error": "In our tests on 61 crystals, our DFT code and VASP agreed within 0.05 eV on a centre and 1 point on a share nine times in ten, but another choice of orbitals often changes a share by 10 to 60% of itself, and typically moves a centre by 0.1 eV, or by 0.3 for an early metal's d and 0.7 for a metal's p."}, "notes": ["Our DFT code projects the states on free atoms' orbitals, made orthogonal by Löwdin's method, and our own script averages over energy, so counts and shares are approximate.", "A shell's centre is the mean energy of the middle 80% of its filled states, over all its element's atoms, and its marks are the means around their 10% and 90% points. Its count includes its share of the bonds, so a formally empty shell has one too.", "What a shell has below the lowest energy that is counted, as in the 2s bands of N, O and F, is left out, so its count can be short.", "In our tests against measurement (in arXiv:1505.05245 and arXiv:2007.11150), r²SCAN put the d states of Zn and Cd 1.6 to 3.2 eV too high.", "Energies are from the valence-band top, and states are counted down to −12 eV, or −17 for Cd 4d. A shell may have gaps between its marks, so its centre is a mean and needn't be a level. Weight in a distant band can pull a mark far out, and the centre too.", "The shares of the highest filled and the lowest empty state are means over any states that are degenerate with them. Those within 0.3 eV can differ, since a flatter band nearby can outweigh that state.", "The remaining notes are on the crystal's structure and ground state.", "In a crystal of molecules, the gap in r²SCAN+rVV10 was typically 35 to 45% narrower than by G₀W₀ in our tests."], "caution": "Some of these results are doubtful; see the notes after them.", "values": {"filled_shells": {"N 2p": {"electrons_per_atom": 3.9, "centre_eV": -6.69, "lower_mark_eV": -8.8, "upper_mark_eV": -3.5}, "H 1s": {"electrons_per_atom": 0.5, "centre_eV": -6.16, "lower_mark_eV": -8.9, "upper_mark_eV": -2.8}, "Cd 4d": {"electrons_per_atom": 10.0, "centre_eV": -5.59, "lower_mark_eV": -6.7, "upper_mark_eV": -3.4}, "C 2p": {"electrons_per_atom": 2.9, "centre_eV": -4.8, "lower_mark_eV": -8.4, "upper_mark_eV": -2.5}, "S 3p": {"electrons_per_atom": 1.2, "centre_eV": -5.69, "lower_mark_eV": -7.1, "upper_mark_eV": -3.4}, "O 2p": {"electrons_per_atom": 5.0, "centre_eV": -2.86, "lower_mark_eV": -6.9, "upper_mark_eV": -0.2}}, "shares_within_0.3_eV_of_the_valence_band_top_percent": {"O 2p": 97, "Cd 4d": 1, "N 2p": 1, "the rest": 1}, "shares_within_0.3_eV_of_the_conduction_band_bottom_percent": {"H 1s": 27, "O 2p": 5, "C 2p": 2, "N 2p": 1, "the rest": 66}, "shares_of_the_highest_filled_state_percent": {"O 2p": 93, "Cd 4d": 4, "N 2p": 1, "C 2p": 1, "the rest": 1}, "shares_of_the_lowest_empty_state_percent": {"H 1s": 28, "O 2p": 3, "C 2p": 2, "N 2p": 1, "the rest": 66}}, "structure": {"cell": {"a": 6.873, "b": 7.154, "c": 7.33, "alpha": 74.32, "beta": 70.49, "gamma": 78.03}, "sites": [["N", "2i", 0.324, 0.4969, 0.7583], ["H", "2i", 0.0368, 0.7385, 0.3682], ["H", "2i", 0.1558, 0.6089, 0.2122], ["H", "2i", 0.2018, 0.595, 0.7219], ["H", "2i", 0.2593, 0.9582, 0.6116], ["H", "2i", 0.2649, 0.3835, 0.8746], ["H", "2i", 0.3636, 0.339, 0.5438], ["H", "2i", 0.4172, 0.941, 0.7275], ["H", "2i", 0.4101, 0.5675, 0.8033], ["H", "2i", 0.4169, 0.6878, 0.3715], ["Cd", "1a", 0, 0, 0], ["C", "2i", 0.458, 0.4169, 0.5847], ["S", "2i", 0.2069, 0.2203, 0.2513], ["O", "2i", 0.0035, 0.7418, 0.6119], ["O", "2i", 0.0543, 0.7258, 0.2332], ["O", "2i", 0.1871, 0.189, 0.0649], ["O", "2i", 0.2752, 0.9169, 0.7452], ["O", "2i", 0.3204, 0.3923, 0.1949], ["O", "2i", 0.3241, 0.0449, 0.3449]], "relaxed_in": "r²SCAN+rVV10", "starting_structure": "a measured one from the Crystallography Open Database"}, "ground_state": {"method": "r²SCAN+rVV10", "program": "our DFT code", "energy_above_hull_meV_per_atom": 53, "magnetic_order": "none"}, "notes_on_the_results": {"notes": ["The rest of the states lies in shells that aren't named, such as most elements' outer s, or in no orbital, as between the atoms. At the conduction-band bottom it is so large that the named shells are a poor description. Most metals' empty p shells aren't projected on, so their neighbours' counts and shares take in part of that weight."]}, "run_times": {"this_property": ["Our DFT code, r²SCAN+rVV10 single point with density of states (37 atoms, 4×4×4 k-mesh, 648-point k-mesh for the density of states): 69 s on 16 vCPUs (AMD EPYC)."]}}